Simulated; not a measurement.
{"formula": "La2Ni5Zn5", "space_group": "Pmmm", "property": "electric field gradients and quadrupole couplings", "method": {"name": "r²SCAN", "program": "our DFT code", "known_error": "In our tests on 74 crystals, 83 quadrupole couplings of various elements lay typically 10% from the measured ones, and within 25% four times in five, though small ones can be far off."}, "notes": ["The gradients are for atoms at rest. Vzz is the tensor's principal value of largest size. A coupling is the size of eQVzz/h, for the isotope's tabulated quadrupole moment Q (Stone, IAEA, INDC(NDS)-0833, 2021). A site's number counts its element's sites in the structure's order."], "caution": "Some of these results are doubtful; see the notes after them.", "structure": {"cell": {"a": 4.039, "b": 5.217, "c": 8.956}, "sites": [["La", "1a", 0, 0, 0], ["La", "1g", 0, 0.5, 0.5], ["Ni", "1d", 0.5, 0, 0.5], ["Ni", "2q", 0, 0, 0.3412], ["Ni", "2r", 0, 0.5, 0.1659], ["Zn", "1f", 0.5, 0.5, 0], ["Zn", "4v", 0.5, 0.2461, 0.256]], "relaxed_in": "r²SCAN", "starting_structure": "a calculated one from the Open Quantum Materials Database"}, "values": {"sites": {"La1": {"Vzz_1e21_V_per_m2": 16.2, "asymmetry": 0.21, "Vzz_axis": "along a", "isotope": "139La", "quadrupole_coupling_size_MHz": 80.5, "highest_NQR_line_MHz": 17.2}, "La2": {"Vzz_1e21_V_per_m2": 15.8, "asymmetry": 0.24, "Vzz_axis": "along a", "isotope": "139La", "quadrupole_coupling_size_MHz": 78.9, "highest_NQR_line_MHz": 16.8}, "Ni1": {"Vzz_1e21_V_per_m2": 2.77, "asymmetry": 0.58, "isotope": "61Ni", "quadrupole_coupling_size_MHz": 10.9, "highest_NQR_line_MHz": 5.72}, "Ni2": {"Vzz_1e21_V_per_m2": 1.63, "asymmetry": 0.37, "isotope": "61Ni", "quadrupole_coupling_size_MHz": 6.38, "highest_NQR_line_MHz": 3.26}, "Ni3": {"Vzz_1e21_V_per_m2": 1.73, "asymmetry": 0.24, "isotope": "61Ni", "quadrupole_coupling_size_MHz": 6.79, "highest_NQR_line_MHz": 3.43}, "Zn1": {"Vzz_1e21_V_per_m2": 6.01, "asymmetry": 0.76, "isotope": "67Zn", "quadrupole_coupling_size_MHz": 17.7, "highest_NQR_line_MHz": 4.88}, "Zn2": {"Vzz_1e21_V_per_m2": 6.13, "asymmetry": 0.23, "isotope": "67Zn", "quadrupole_coupling_size_MHz": 18.1, "highest_NQR_line_MHz": 5.37}}}, "ground_state": {"method": "r²SCAN", "program": "our DFT code", "energy_above_hull_meV_per_atom": 31, "magnetic_order": "none"}, "notes_on_the_results": {"notes": ["The gradient at Ni1, Ni2 and Ni3 is less sure than the known error says. In our repeats of gradients over 0.3 × 10²¹ V/m² that passed our other checks, our DFT code's and VASP's sizes differed by over a quarter at 17 of 48 sites of Ni and 12 of 44 of Ir, against 4% of all others.", "At Ni1, Ni2, Ni3, Zn1 and Zn2, a coarser mesh of k-points may change the gradient by up to a quarter, or by 0.04 × 10²¹ V/m² where it is small."]}, "run_times": {"this_property": ["Our DFT code, r²SCAN single point with electric field gradients (12 atoms, 990 k-points): 31 s on 16 vCPUs (AMD EPYC).", "Our DFT code, r²SCAN single point with electric field gradients (12 atoms, 448 k-points): 52 s on 4 vCPUs (AMD EPYC).", "Together these used 12 vCPU-minutes."]}}